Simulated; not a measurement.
{"series": "Core levels of the products of the adsorption of W(CO)6 on the bare (100) faces of group IV", "what_changes": "the crystal", "about": "These values are gathered from the members' own records, and the series may have further members that aren't given here. A pair of members is compared in the methods that have both. The methods disagree on it if two put it in opposite orders, each by more than any stated margin, and it's otherwise too close to tell if one is within that margin. Signs are counted likewise. A percentage is null where the mean size is within the margin. Agreement between methods doesn't show that they're right.", "quantities": [{"quantity": "W 4f7/2 binding energy from the clean face's vacuum level, in eV", "methods_and_checks": ["Plane-wave PAW DFT in VASP 6.6.1, as the difference of total energies with and without a core hole, corrected on a surface for the hole's periodic images. Each functional takes the same structure, which r²SCAN+rVV10 in our DFT code relaxed, mostly from a learned potential's proposal. Each element's binding energies are tied to one measured line, so the functionals' agreement on their size shows little, and it's their changes between members that test them. The runs have a frozen core, and on our test molecules r²SCAN's 2p shifts of Al, Si, P and S were on average 6 to 7% larger than all-electron PySCF's, by up to 0.6 eV, and some metals' were off by as large a share or more. A small shift whose initial- and final-state parts nearly cancel can be off by a larger one. A member with unlike atoms of an element gives the sort that its note names. Unless the quantity names an element, that atom can be of another element from one member to the next, as the one that binds comes first. Outside metals each face has its own zero, its vacuum level, so a change of binding energy between faces includes that of their potentials, and spectra wouldn't show it as it stands. Members can differ in their site and coverage, and their own records have the known errors."], "members": [{"member": "bare Si(100), with buckled dimers (p(2×2))", "note": "4f7/2 of W in C5O5W, bonded to 5 C, and to Si of the surface; its sort is unchecked against measurements", "r²SCAN": 36.62, "HSE06": 36.42, "PBEsol": 36.48}, {"member": "bare Ge(100), with buckled dimers (p(2×2))", "note": "4f7/2 of W in C5O5W, bonded to 5 C, and to Ge of the surface; its sort is unchecked against measurements", "r²SCAN": 35.89, "HSE06": 35.63, "PBEsol": 35.78}], "agreement": {"margin": 0.1, "all methods": {"on_each_member's_sign": {"agree": 2, "disagree": 0}, "on_each_pair's_order": {"agree": 1, "disagree": 0}}, "HSE06 against r²SCAN": {"on_each_member's_sign": {"agree": 2, "disagree": 0}, "on_each_pair's_order": {"agree": 1, "disagree": 0}, "mean_difference": -0.23, "mean_absolute_difference_as_percent_of_the_mean_size": 0.6, "mean_absolute_difference_in_changes_between_members_as_percent_of_their_mean_size": 8.2}, "PBEsol against r²SCAN": {"on_each_member's_sign": {"agree": 2, "disagree": 0}, "on_each_pair's_order": {"agree": 1, "disagree": 0}, "mean_difference": -0.125, "mean_absolute_difference_as_percent_of_the_mean_size": 0.3, "mean_absolute_difference_in_changes_between_members_as_percent_of_their_mean_size": 4.1}}}, {"quantity": "O 1s binding energy from the clean face's vacuum level, in eV", "methods_and_checks": ["Plane-wave PAW DFT in VASP 6.6.1, as the difference of total energies with and without a core hole, corrected on a surface for the hole's periodic images. Each functional takes the same structure, which r²SCAN+rVV10 in our DFT code relaxed, mostly from a learned potential's proposal. Each element's binding energies are tied to one measured line, so the functionals' agreement on their size shows little, and it's their changes between members that test them. The runs have a frozen core, and on our test molecules r²SCAN's 2p shifts of Al, Si, P and S were on average 6 to 7% larger than all-electron PySCF's, by up to 0.6 eV, and some metals' were off by as large a share or more. A small shift whose initial- and final-state parts nearly cancel can be off by a larger one. A member with unlike atoms of an element gives the sort that its note names. Unless the quantity names an element, that atom can be of another element from one member to the next, as the one that binds comes first. Outside metals each face has its own zero, its vacuum level, so a change of binding energy between faces includes that of their potentials, and spectra wouldn't show it as it stands. Members can differ in their site and coverage, and their own records have the known errors."], "members": [{"member": "bare Si(100), with buckled dimers (p(2×2))", "note": "1s of O in C5O5W, bonded to C, and to Si of the surface; its sort is unchecked against measurements", "r²SCAN": 538.61, "HSE06": 538.55, "PBEsol": 538.56}, {"member": "bare Ge(100), with buckled dimers (p(2×2))", "note": "1s of O in C5O5W, bonded to C; the mean of 1 at 537.19 and 4 at 537.58 in r²SCAN; its own record has a doubt; its sort is unchecked against measurements. At least one line's energy was slow to settle, probably as electrons drifted into a level that the hole pulls down, so every functional's value may include some or all of that transfer.", "r²SCAN": 537.5, "HSE06": 537.47, "PBEsol": 537.44}], "agreement": {"margin": 0.1, "all methods": {"on_each_member's_sign": {"agree": 2, "disagree": 0}, "on_each_pair's_order": {"agree": 1, "disagree": 0}}, "HSE06 against r²SCAN": {"on_each_member's_sign": {"agree": 2, "disagree": 0}, "on_each_pair's_order": {"agree": 1, "disagree": 0}, "mean_difference": -0.045, "mean_absolute_difference_as_percent_of_the_mean_size": 0.0, "mean_absolute_difference_in_changes_between_members_as_percent_of_their_mean_size": 2.7}, "PBEsol against r²SCAN": {"on_each_member's_sign": {"agree": 2, "disagree": 0}, "on_each_pair's_order": {"agree": 1, "disagree": 0}, "mean_difference": -0.055, "mean_absolute_difference_as_percent_of_the_mean_size": 0.0, "mean_absolute_difference_in_changes_between_members_as_percent_of_their_mean_size": 0.9}}}, {"quantity": "C 1s binding energy from the clean face's vacuum level, in eV", "methods_and_checks": ["Plane-wave PAW DFT in VASP 6.6.1, as the difference of total energies with and without a core hole, corrected on a surface for the hole's periodic images. Each functional takes the same structure, which r²SCAN+rVV10 in our DFT code relaxed, mostly from a learned potential's proposal. Each element's binding energies are tied to one measured line, so the functionals' agreement on their size shows little, and it's their changes between members that test them. The runs have a frozen core, and on our test molecules r²SCAN's 2p shifts of Al, Si, P and S were on average 6 to 7% larger than all-electron PySCF's, by up to 0.6 eV, and some metals' were off by as large a share or more. A small shift whose initial- and final-state parts nearly cancel can be off by a larger one. A member with unlike atoms of an element gives the sort that its note names. Unless the quantity names an element, that atom can be of another element from one member to the next, as the one that binds comes first. Outside metals each face has its own zero, its vacuum level, so a change of binding energy between faces includes that of their potentials, and spectra wouldn't show it as it stands. Members can differ in their site and coverage, and their own records have the known errors."], "members": [{"member": "bare Si(100), with buckled dimers (p(2×2))", "note": "1s of C in CO, bonded to O, and to Si of the surface; its own record has a doubt; its sort is unchecked against measurements. Its energy was slow to settle, probably as electrons drifted into a level that the hole pulls down, so every functional's value may include some or all of that transfer.", "r²SCAN": 291.74, "HSE06": 292.32, "PBEsol": 291.51}, {"member": "bare Ge(100), with buckled dimers (p(2×2))", "note": "1s of C in CO, bonded to O, and to Ge of the surface; its own record has a doubt; its sort is unchecked against measurements. Its energy was slow to settle, probably as electrons drifted into a level that the hole pulls down, so every functional's value may include some or all of that transfer.", "r²SCAN": 291.45, "HSE06": 291.94, "PBEsol": 291.23}], "agreement": {"margin": 0.1, "all methods": {"on_each_member's_sign": {"agree": 2, "disagree": 0}, "on_each_pair's_order": {"agree": 1, "disagree": 0}}, "HSE06 against r²SCAN": {"on_each_member's_sign": {"agree": 2, "disagree": 0}, "on_each_pair's_order": {"agree": 1, "disagree": 0}, "mean_difference": 0.535, "mean_absolute_difference_as_percent_of_the_mean_size": 0.2, "mean_absolute_difference_in_changes_between_members_as_percent_of_their_mean_size": 31.0}, "PBEsol against r²SCAN": {"on_each_member's_sign": {"agree": 2, "disagree": 0}, "on_each_pair's_order": {"agree": 1, "disagree": 0}, "mean_difference": -0.225, "mean_absolute_difference_as_percent_of_the_mean_size": 0.1, "mean_absolute_difference_in_changes_between_members_as_percent_of_their_mean_size": 3.4}}}, {"quantity": "shift from the substrate's own line, of a surface atom that the species has changed, in eV", "methods_and_checks": ["Plane-wave PAW DFT in VASP 6.6.1, as the difference of total energies with and without a core hole, corrected on a surface for the hole's periodic images. Each functional takes the same structure, which r²SCAN+rVV10 in our DFT code relaxed, mostly from a learned potential's proposal. Each element's binding energies are tied to one measured line, so the functionals' agreement on their size shows little, and it's their changes between members that test them. The runs have a frozen core, and on our test molecules r²SCAN's 2p shifts of Al, Si, P and S were on average 6 to 7% larger than all-electron PySCF's, by up to 0.6 eV, and some metals' were off by as large a share or more. A small shift whose initial- and final-state parts nearly cancel can be off by a larger one. A member with unlike atoms of an element gives the sort that its note names. Unless the quantity names an element, that atom can be of another element from one member to the next, as the one that binds comes first. Outside metals each face has its own zero, its vacuum level, so a change of binding energy between faces includes that of their potentials, and spectra wouldn't show it as it stands. Members can differ in their site and coverage, and their own records have the known errors."], "members": [{"member": "bare Si(100), with buckled dimers (p(2×2))", "note": "2p3/2 of surface Si bonded to 3 Si, and to C of the species; its sort is unchecked against measurements", "r²SCAN": 1.04, "HSE06": 1.07, "PBEsol": 0.93}, {"member": "bare Ge(100), with buckled dimers (p(2×2))", "note": "3d5/2 of surface Ge bonded to 3 Ge, and to C of the species; its sort is unchecked against measurements", "r²SCAN": 0.61, "HSE06": 0.65, "PBEsol": 0.54}], "agreement": {"margin": 0.1, "all methods": {"on_each_member's_sign": {"agree": 2, "disagree": 0}, "on_each_pair's_order": {"agree": 1, "disagree": 0}}, "HSE06 against r²SCAN": {"on_each_member's_sign": {"agree": 2, "disagree": 0}, "on_each_pair's_order": {"agree": 1, "disagree": 0}, "mean_difference": 0.035, "mean_absolute_difference_as_percent_of_the_mean_size": 4.2, "mean_absolute_difference_in_changes_between_members_as_percent_of_their_mean_size": 2.3}, "PBEsol against r²SCAN": {"on_each_member's_sign": {"agree": 2, "disagree": 0}, "on_each_pair's_order": {"agree": 1, "disagree": 0}, "mean_difference": -0.09, "mean_absolute_difference_as_percent_of_the_mean_size": 10.9, "mean_absolute_difference_in_changes_between_members_as_percent_of_their_mean_size": 9.3}}}]}